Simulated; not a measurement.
{"formula": "Mg3Cd", "space_group": "P6_3/mmc", "property": "Seebeck coefficient against doping and temperature", "of": {"carriers": "holes"}, "method": {"name": "Boltzmann equation at a constant relaxation time, on HSE06's bands with spin–orbit coupling, as our own script fitted them to its levels and r²SCAN's", "program": "The DFT code and BoltzTraP2 26.3.1", "known_error": "In our tests on five undoped semimetals at 300 K, it had the wrong sign in two, and missed the measured coefficients by 8 to 79 μV/K, while it gave another, Fe₂VAl, a false gap of about 1 eV. In later tests with the DFT code on ScAs and WSi₂, whose bands overlap by over 1 eV, it had the right signs, and missed their small coefficients by up to 7 μV/K. Our only test on a doped crystal whose bands overlap by over 0.1 eV in r²SCAN was Cu₃SbSe₄, which is really a semiconductor, and there it missed measured coefficients by up to 370 μV/K."}, "notes": ["Each mass is that of one parabolic band with as many holes and the same conductivity or Seebeck coefficient. Those are of the holes alone, and count the undoped crystal's own among them.", "The values without an axis are for grains of all orientations side by side.", "While one sign of carrier conducts, the coefficient depends on how the relaxation time changes with energy, and not on its length. The second set of values has scattering in proportion to the density of states, which in doped crystals missed measurements by more, nearly always falling short, and sometimes had the wrong sign. Among undoped semimetals it had the measured sign in CoSi, NbP, NbAs, TaAs and ScAs, but on r²SCAN's bands not in Fe₂VAl.", "Doping only moves the Fermi level in the static crystal's bands, which is crude at 10²¹ per cm³. Phonon drag and polarons are left out, and whether the crystal can be so doped or so heated isn't calculated."], "caution": "Some of these results are doubtful; see the notes after them.", "values": {"seebeck_coefficient_microvolt_per_K": null}, "structure": {"cell": {"a": 6.295, "c": 4.978}, "sites": [["Mg", "6h", 0.8314, 0.6628, 0.25], ["Cd", "2c", "1/3", "2/3", 0.25]], "relaxed_in": "r²SCAN", "starting_structure": "a calculated one from the Materials Project"}, "ground_state": {"method": "r²SCAN", "program": "dft", "energy_above_hull_meV_per_atom": 0, "magnetic_order": "none"}, "notes_on_the_results": {"notes": ["The fit to HSE06's levels misses by more than our check allows. The interpolation misses further points by about 16 meV and puts a band edge 112 meV beyond every calculated level, which is more than our check allows. So the figures are only a guide, and aren't counted as this crystal's values.", "The bands are r²SCAN's, corrected by a fit to HSE06's own levels at 63 k-points. Near the edges the fit misses a point that is left out of it by about 32 meV, on average.", "The bands have an overlap of 2.01 eV, against an overlap of 1.93 eV in r²SCAN with spin–orbit coupling. A narrow gap or an overlap can change much with the method, and these results with it.", "Within 0.3 eV of their top, the valence bands have maxima at a point near k = (0.19, 0.19, 0) (6 valleys), at a point near k = (0.49, 0, 0.08) (6 valleys, 0.03 eV lower) and at a point near k = (0.5, 0, 0.08) (6 valleys, 0.08 eV lower). Here k is in the reciprocal axes of the conventional cell. Valleys with a barrier of under 15 meV between them count as one.", "BoltzTraP2 interpolated the bands from 667 k-points that symmetry leaves distinct, and misses further points in and around the overlap by about 16 meV.", "If the real crystal has a gap, even HSE06 may leave it too narrow or closed, since the structure was relaxed without one, which can move the bonds that set it.", "The undoped crystal's own electrons and holes change the coefficient by 10 μV/K or more up to 10²¹ per cm³ at 300 K, up to 10²¹ at 600 K and up to 10²¹ at 900 K, and the second set's often at heavier doping and lower temperature too. Those values hang on the overlap, and on giving electrons and holes the same relaxation time.", "The undoped values hang on the overlap, and the coefficient above all on the assumption that electrons and holes have the same relaxation time. At 300 K the two sets disagree even in its sign, so the bands alone don't settle it.", "The highest power factor is sought among the dopings of 10¹⁷ to 10²¹ per cm³ that give the coefficient the carriers' own sign, and leave the Fermi level within 0.5 eV of the overlap. At 300, 600 and 900 K it is still rising at one of those limits. At 300, 600 and 900 K its coefficient is under 100 μV/K in size, so the carriers' own conduction of heat would leave a poor thermoelectric."]}, "run_times": {"this_property": ["r²SCAN+SOC single point with band energies, 10 runs (8 atoms, 441 k-points): from 8 s (bands at 27 k-points) to 28 s (bands at 124 k-points) on 16 vCPUs, summing to 3.0 min.", "Gaussian-process model of a hybrid's correction to the bands, 5 runs: 2 s each on 4 vCPUs (AMD EPYC), summing to 10 s.", "HSE06+SOC single point with band energies, 4 runs (8 atoms, 36 k-points, light settings): from 77 s (bands at 12 k-points) to 1.7 min (bands at 18 k-points) on 16 vCPUs (AMD EPYC), summing to 6.1 min.", "BoltzTraP2, band interpolation and Boltzmann transport (8 atoms, 12 bands, 667 irreducible k-points): 31 s on 4 vCPUs (AMD EPYC).", "BoltzTraP2, band interpolation and search for valleys (8 atoms, 12 bands, 667 irreducible k-points): 24 s on 4 vCPUs (AMD EPYC).", "Together these used 2.5 vCPU-hours."]}}